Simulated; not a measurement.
{"formula": "Ba3Hf2O7", "space_group": "I4/mmm", "property": "electric field gradients and quadrupole couplings", "method": {"name": "r²SCAN", "program": "dft", "known_error": "In our tests on 74 crystals, 83 quadrupole couplings of various elements lay typically 10% from the measured ones, and within 25% four times in five, though small ones can be far off."}, "notes": ["The gradients are for atoms at rest. Vzz is the tensor's principal value of largest size. A coupling is the size of eQVzz/h, for the isotope's tabulated quadrupole moment Q (Stone, IAEA, INDC(NDS)-0833, 2021). A site's number counts its element's sites in the structure's order.", "Spin–orbit coupling is left out, which can move the gradients at and beside Hf. In our tests it moved some heavy elements' by next to nothing, and Bi's in Bi₂Se₃ by over half.", "The remaining notes are on the crystal's structure and ground state.", "The gap in r²SCAN is typically 20 to 30% too narrow, by our tests."], "structure": {"cell": {"a": 4.174, "c": 21.812}, "sites": [["Ba", "2a", 0, 0, 0], ["Ba", "4e", 0, 0, 0.1861], ["Hf", "4e", 0, 0, 0.4032], ["O", "2b", 0, 0, 0.5], ["O", "4e", 0, 0, 0.3078], ["O", "8g", 0, 0.5, 0.0958]], "relaxed_in": "r²SCAN", "starting_structure": "a calculated one from the Materials Project"}, "values": {"sites": {"Ba1": {"Vzz_1e21_V_per_m2": 1.69, "asymmetry": 0.0, "isotope": "137Ba", "quadrupole_coupling_size_MHz": 9.64, "highest_NQR_line_MHz": 4.82}, "Ba2": {"Vzz_1e21_V_per_m2": -7.26, "asymmetry": 0.0, "isotope": "137Ba", "quadrupole_coupling_size_MHz": 41.4, "highest_NQR_line_MHz": 20.7}, "Hf": {"Vzz_1e21_V_per_m2": -2.84, "asymmetry": 0.0, "isotope": "177Hf", "quadrupole_coupling_size_MHz": 232, "highest_NQR_line_MHz": 49.7}, "O1": {"Vzz_1e21_V_per_m2": -0.2, "asymmetry": 0.0, "Vzz_axis": "along c (towards a neighbouring Hf)", "isotope": "17O", "quadrupole_coupling_size_MHz": 0.124, "highest_NQR_line_MHz": 0.037}, "O2": {"Vzz_1e21_V_per_m2": -1.9, "asymmetry": 0.0, "Vzz_axis": "along c (towards a neighbouring Hf)", "isotope": "17O", "quadrupole_coupling_size_MHz": 1.18, "highest_NQR_line_MHz": 0.353}, "O3": {"Vzz_1e21_V_per_m2": 0.39, "asymmetry": 0.19, "Vzz_axis": "at right angles to c", "isotope": "17O", "quadrupole_coupling_size_MHz": 0.242, "highest_NQR_line_MHz": 0.072}}}, "ground_state": {"method": "r²SCAN", "program": "dft", "energy_above_hull_meV_per_atom": 0, "magnetic_order": "none"}, "notes_on_the_results": {"notes": ["By Löwdin's projections, O1's p orbital along the axis of Vzz holds 1.67 electrons, and the two across it 1.67 each on average; O2's p orbital along the axis of Vzz holds 1.68 electrons, and the two across it 1.66 each on average; O3's p orbital along the axis of Vzz holds 1.67 electrons, and the two across it 1.67 each on average. These counts move charge from anions to cations, so they compare only between sites with like neighbours, and to about 0.03 electron. So small an imbalance says little about the gradient."]}, "run_times": {"this_property": ["r²SCAN single point with electric field gradients (12 atoms, 243 k-points): 14 s on 4 vCPUs (Intel Xeon).", "r²SCAN single point (12 atoms, 243 k-points): 10 s on 4 vCPUs (AMD EPYC).", "Together these used 96 vCPU-seconds."]}}